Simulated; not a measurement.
{"formula": "La5Sn11", "space_group": "Immm", "property": "Mössbauer parameters", "of": {"nucleus": "119Sn"}, "method": {"name": "r²SCAN", "program": "dft", "known_error": "In our tests its isomer shifts missed 27 measured ones by 0.12 mm/s on average, and its splittings were typically a quarter off, and too large for tin(II)."}, "notes": ["The parameters are for atoms at rest. Velocities are for the γ ray of 23.87 keV. The splitting has the sign of eQVzz, for the excited level's tabulated quadrupole moment Q of −132 mb (Stone, IAEA, INDC(NDS)-0833, 2021). A site's number counts its element's sites in the structure's order.", "The isomer shift is against CaSnO₃ or SnO₂, from the density at the nucleus by a straight line that is fitted to the measured shifts of 27 sites. How well it ranks similar crystals hasn't been tested.", "Spin–orbit coupling is left out, which can move the gradients at and beside Sn. In our tests it moved some heavy elements' by next to nothing, and Bi's in Bi₂Se₃ by over half."], "values": {"sites": {"Sn1": {"isomer_shift_mm_per_s": 2.6, "quadrupole_splitting_mm_per_s": -2.14, "Vzz_1e21_V_per_m2": 25.7, "asymmetry": 0.13, "Vzz_axis": "along c"}, "Sn2": {"isomer_shift_mm_per_s": 2.13, "quadrupole_splitting_mm_per_s": 1.36, "Vzz_1e21_V_per_m2": -15.4, "asymmetry": 0.62, "Vzz_axis": "along b"}, "Sn3": {"isomer_shift_mm_per_s": 2.25, "quadrupole_splitting_mm_per_s": 1.94, "Vzz_1e21_V_per_m2": -23.4, "asymmetry": 0.04, "Vzz_axis": "along c"}, "Sn4": {"isomer_shift_mm_per_s": 2.32, "quadrupole_splitting_mm_per_s": 1.15, "Vzz_1e21_V_per_m2": -13.9, "asymmetry": 0.11, "Vzz_axis": "along c"}, "Sn5": {"isomer_shift_mm_per_s": 2.2, "quadrupole_splitting_mm_per_s": 1.53, "Vzz_1e21_V_per_m2": -17.3, "asymmetry": 0.64, "Vzz_axis": "along b"}, "Sn6": {"isomer_shift_mm_per_s": 2.28, "quadrupole_splitting_mm_per_s": 1.12, "Vzz_1e21_V_per_m2": -13.6, "asymmetry": 0.07, "Vzz_axis": "along c"}}, "mean_isomer_shift_mm_per_s": 2.27}, "structure": {"cell": {"a": 4.469, "b": 4.576, "c": 46.244}, "sites": [["La", "2a", 0, 0, 0], ["La", "4i", 0, 0, 0.3868], ["La", "4j", 0.5, 0, 0.3064], ["Sn", "2c", 0.5, 0.5, 0], ["Sn", "4i", 0, 0, 0.1334], ["Sn", "4i", 0, 0, 0.2488], ["Sn", "4j", 0.5, 0, 0.0577], ["Sn", "4j", 0.5, 0, 0.1745], ["Sn", "4j", 0.5, 0, 0.4433]], "relaxed_in": "r²SCAN", "starting_structure": "a guess, made by putting other elements into another crystal's structure, and relaxing or resizing it with learned potentials"}, "ground_state": {"method": "r²SCAN", "program": "dft", "energy_above_hull_meV_per_atom": 24, "magnetic_order": "none"}, "notes_on_the_results": {"notes": ["By Löwdin's projections, Sn1's valence shell holds 1.50 s and 2.36 p electrons, of which the p orbital along the axis of Vzz holds 0.61 electrons, and the two across it 0.87 each on average; Sn3's valence shell holds 1.48 s and 2.62 p electrons, of which the p orbital along the axis of Vzz holds 1.07 electrons, and the two across it 0.77 each on average; Sn5's valence shell holds 1.43 s and 2.74 p electrons, of which the p orbital along the axis of Vzz holds 1.07 electrons, and the two across it 0.83 each on average. These counts move charge from anions to cations, so they compare only between sites with like neighbours, and to about 0.03 electron. In our tests such counts followed large changes of a gradient, but not always those of about 10%. In a few test crystals an s electron was worth about +3.6 mm/s of shift, and a p electron −0.4."]}, "run_times": {"this_property": ["r²SCAN single point with electric field gradients, 2 runs (16 atoms): 16 s (400 k-points) and 16 s (240 k-points) on 16 vCPUs (AMD EPYC).", "r²SCAN single point (16 atoms, 240 k-points): 18 s on 16 vCPUs (AMD EPYC).", "Together these used 13 vCPU-minutes."]}}